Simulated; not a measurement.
{"formula": "AlSe", "space_group": "P-6m2", "property": "effective masses", "method": {"name": "r²SCAN+rVV10 without spin–orbit coupling or phonons, as the bare bands' conductivity masses, averaged over each edge's carriers at 300 K", "program": "The DFT code and BoltzTraP2 26.3.1", "known_error": "In our tests against HSE06 with spin–orbit coupling, r²SCAN's mean masses were 8% off for the electrons of 12 semiconductors and 13% off for the holes of nine, which were mostly too light."}, "notes": ["A carrier's mass is the harmonic mean over directions.", "The distance to the next band is the least at one k-point, among the states within 0.1 eV of the edge.", "The remaining notes are on the crystal's structure and ground state.", "The gap in r²SCAN+rVV10 is typically 20 to 30% too narrow, by our tests."], "values": {"electron_mass_mₑ": 0.63, "electron_masses_by_direction_mₑ": {"in the ab plane": 0.49, "along c": 1.5}, "electron_density_of_states_mass_mₑ": 2.1, "effective_density_of_conduction_states_at_300_K_per_cm3": 7.5e+19, "conduction_bottom_at": "M", "distance_to_the_next_conduction_band_eV": 0.03, "hole_mass_mₑ": 0.55, "hole_masses_by_direction_mₑ": {"in the ab plane": 3.2, "along c": 0.21}, "hole_density_of_states_mass_mₑ": 1.5, "effective_density_of_valence_states_at_300_K_per_cm3": 4.6e+19, "valence_top_at": "Γ", "distance_to_the_next_valence_band_eV": 0.9}, "structure": {"cell": {"a": 3.747, "c": 16.442}, "sites": [["Al", "2g", 0, 0, 0.0784], ["Al", "2h", "1/3", "2/3", 0.4216], ["Se", "2g", 0, 0, 0.352], ["Se", "2i", "2/3", "1/3", 0.148]], "relaxed_in": "r²SCAN+rVV10", "starting_structure": "a calculated one from the Alexandria database"}, "ground_state": {"method": "r²SCAN+rVV10", "program": "dft", "energy_above_hull_meV_per_atom": 11, "magnetic_order": "none"}, "run_times": {"this_property": ["r²SCAN+rVV10 single point with band energies, 2 runs (8 atoms, 72 k-points): 12 s (bands at 32 k-points) and 17 s (bands at 91 k-points) on 4 vCPUs (AMD EPYC).", "r²SCAN+rVV10 single point with band energies, 4 runs (8 atoms, 72 k-points): from 10 s (bands at 151 k-points) to 15 s (bands at 320 k-points) on 16 vCPUs (AMD EPYC), summing to 51 s.", "BoltzTraP2, band interpolation and Boltzmann transport (8 atoms, 3 bands, 479 irreducible k-points): 29 s on 4 vCPUs (AMD EPYC).", "Together these used 17 vCPU-minutes."]}}